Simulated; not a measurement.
{"formula": "Hf2Si", "space_group": "I4/mcm", "property": "phonon-limited electrical resistivity", "method": {"name": "Harmonic phonons and their coupling to the electrons by linear response in PBEsol, with spin–orbit coupling, and then the Boltzmann equation, whose result our own script scales to the converged plasma energy", "program": "dft", "known_error": "In our tests on 16 heavy metals it gave 0.6 to 1.3 times the measured resistivities, and typically 0.85 times."}, "notes": ["The mesh of phonons stands for a supercell 15 Å wide. The electrons' smearing of 0.4 eV, with which the phonons were calculated, can hide a weak charge-density wave. For the sums over the Fermi surface, the phonons and their coupling were interpolated onto a much denser mesh.", "The resistivity that is given without an axis is the inverse of the conductivity's mean over directions, the mean free path is a mean too, and the plasma energy a root mean square.", "In our tests on 19 superconductors, which were without spin–orbit coupling, λ in PBEsol missed the value inferred from experiment by a factor of 1.4 on average.", "It's in PBEsol since the DFT code's linear response in r²SCAN doesn't take spin–orbit coupling."], "caution": "Some of these results are doubtful; see the notes after them.", "values": {"resistivity_300K_microohm_cm": 24, "resistivity_by_axis_300K_microohm_cm": {"a": 35, "c": 14}, "resistivity_rise_300K_percent_per_K": 0.37, "resistivity_77K_microohm_cm": 3.8, "resistivity_of_8nm_wire_along_best_of_three_axes_300K_microohm_cm": 22, "current_weighted_mean_free_path_300K_nm": 9.1, "drude_lifetime_300K_fs": 17, "electronic_thermal_conductivity_by_wiedemann_franz_300K_W_per_m_K": 31, "plasma_energy_eV": 3.5, "plasma_energy_by_axis_eV": {"a": 2.8, "c": 4.7}, "root_mean_square_fermi_speed_1e6_m_per_s": 0.44, "states_of_both_spins_at_fermi_level_per_eV_per_atom": 0.44, "electron_phonon_coupling_lambda": 0.24, "transport_electron_phonon_coupling": 0.27, "phonon_energy_below_which_half_of_the_transport_coupling_lies_meV": 15, "phonon_energy_below_which_half_of_the_resistivity_at_77K_lies_meV": 14}, "structure": {"cell": {"a": 6.556, "c": 5.172}, "sites": [["Hf", "8h", 0.1568, 0.6568, 0], ["Si", "4a", 0, 0, 0.25]], "relaxed_in": "r²SCAN", "starting_structure": "a calculated one from the Materials Project"}, "ground_state": {"method": "r²SCAN", "program": "dft", "energy_above_hull_meV_per_atom": 0, "magnetic_order": "none"}, "notes_on_the_results": {"notes": ["The values aren't for the structure given, but for the one to which it relaxes again in PBEsol without spin–orbit coupling, where its volume is 1.9% smaller.", "In μΩ cm, the resistivity is 1207 times the transport coupling, λ_tr, over the square of the plasma energy in eV, times 0.95 for how fully 300 K excites the phonons, and times 0.97 for the rest: the current favours the states that scatter least, and the bands change within kT of the Fermi level. The rise with temperature and the value at 77 K are by Ziman's formula, which at 77 K lay 10 to 80% above the full Boltzmann equation in our tests.", "The wire is a square one along c, the best of three directions at right angles, whose walls scatter every electron diffusely. Wires in other directions may differ: in our two tests on cubic metals, they gave up to 7% more in NiAl, and about twice as much in ReO₃.", "The mean free path isn't scaled to the converged plasma energy, and its convergence with the mesh for the Fermi surface wasn't checked. With an eighth of the points on the mesh for the Fermi surface, the resistivity comes out 7% lower, and changes by up to 8% along single directions, and the wire's differs by under 1%. That is usually mostly the coarser mesh's own error, and no error bar. The full mesh's density of states is within 3% of the converged one. The phonons' own mesh wasn't refined. The phonons were calculated directly at none of the wavevectors that would double the primitive cell, so an instability there could be missed."]}, "run_times": {"this_property": ["PBEsol single point, 2 runs (6 atoms): 5 s (96 k-points) and 8 s (768 k-points) on 4 vCPUs (Intel Xeon).", "PBEsol relaxation (6 atoms, 7×7×7 k-mesh, 6 steps): 6 s on 4 vCPUs (AMD EPYC 9R45).", "PBEsol+SOC DFPT electron–phonon coupling with its ground state, Boltzmann resistivity and Eliashberg equations (6 atoms, 6×6×6 k-mesh, 3×3×3 q-mesh, 16×16×16 fine k- and q-mesh): 14 h on 60 vCPUs (Intel Xeon).", "Together these used 842 vCPU-hours."]}}